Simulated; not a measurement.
{"formula": "AlGeP", "space_group": "P3m1", "property": "point defect", "of": {"defect": "interstitial H"}, "method": {"name": "r²SCAN supercell at one k-point, searched from several starting structures in PBEsol, corrected for its size, and set against HSE06's band edges", "program": "VASP 6.6.1, with our DFT code for the band edges and the permittivity, and pydefect 0.10.1 for the correction", "known_error": "Hydrogen's levels were 0.07 eV from measured ones on average in eight semiconductors; formation energies were 0.5 eV off for Schottky and Frenkel pairs, nearly all in halides, and a like calculation of neutral oxygen vacancies was 0.8 eV off."}, "notes": ["Charges from +1 to −1 were calculated, in a supercell of 54 atoms whose images lie 11.8 Å apart. There, at one mean-value k-point, away from Γ, VASP relaxed 15 defect structures with PBEsol, and then, with r²SCAN, the best at each charge that the defect held. A relaxation stops, often at its first step in the second functional, once it is predicted to gain under 4 meV more in the first or 8 meV in the second, and that gain is counted. One that runs out of steps may have up to 50 meV left. The size correction (after Kumagai and Oba) uses a static permittivity of 11.3 to 11.4 by axis.", "H₂ is taken as no richer than at 1000 K and 1 bar, and all else is at 0 K.", "Only its likeliest places were calculated, so a lower one may have been missed. Only the nearest neighbours are listed, so longer bonds may be left out."], "structure": {"cell": {"a": 3.92, "c": 9.641}, "sites": [["Al", "1a", 0, 0, 0], ["Al", "1b", "1/3", "2/3", 0.3268], ["Ge", "1a", 0, 0, 0.7411], ["Ge", "1c", "2/3", "1/3", 0.6521], ["P", "1b", "1/3", "2/3", 0.0816], ["P", "1c", "2/3", "1/3", 0.4067]], "relaxed_in": "r²SCAN", "starting_structure": "a calculated one from the Alexandria database"}, "values": {"host_band_gap_eV": 1.29, "stable_charges": [1, -1], "transition_levels": [{"charges": "+1/-1", "above_valence_band_eV": 0.56, "below_conduction_band_eV": 0.73}], "formation_energy_with_fermi_level_at_valence_band_top_eV": {"+1": 1.13, "-1": 2.25}, "formation_energy_with_fermi_level_in_mid_gap_eV": 1.6, "growth_for_these_energies": {"favours_the_defect": "most", "chemical_potentials_from_elements_at_0_K_eV": {"H": -0.71}, "in_equilibrium_with": ["H₂ gas at 1000 K and 1 bar"]}}, "ground_state": {"method": "r²SCAN", "program": "our DFT code", "energy_above_hull_meV_per_atom": 63, "magnetic_order": "none"}, "notes_on_the_results": {"notes": ["Aligned by the mean electrostatic potential, HSE06's valence-band top lies 0.21 eV below r²SCAN's, and its conduction-band bottom 0.08 eV above r²SCAN's, whose gap is 1.00 eV with the supercell's settings. Unless it is said below, a deep level stays put while those edges move, so its depth changes by that edge's shift.", "The level (+1/−1) takes more than one electron at once (negative U), and there the charge 0 lies 0.52 eV higher by a hydrogen-like estimate.", "At a charge of +1, it has 1 Ge at 1.58 Å and 1 Al at 1.71 Å. At a charge of −1, it has 2 Al at 1.95 Å.", "The remaining notes are on the crystal's structure and ground state.", "At its size, the gap in r²SCAN is typically 20 to 40% too narrow, by our tests, and can be under half the real one."]}, "run_times": {"this_property": ["Our DFT code, r²SCAN single point (6 atoms, 72 k-points): 6 s on 4 vCPUs (AMD EPYC).", "Our DFT code, HSE06 single point (6 atoms, 144 k-points): 27 s on 16 vCPUs (AMD EPYC).", "Our DFT code, r²SCAN single point with band energies (6 atoms, 144 k-points, bands at 4 k-points): 5 s on 4 vCPUs (AMD EPYC).", "Our DFT code, r²SCAN DFPT Γ-point phonons, permittivity and Born charges with their ground state (6 atoms, 243 k-points, 1,125-point k-mesh for the density and further k-points of its own for the field's response): 39 s on 16 vCPUs (AMD EPYC).", "pydefect, finite-size charge corrections, 15 runs: 2 s each on 4 vCPUs (Intel Xeon), summing to 30 s.", "Its runs, timed or not, include those on the perfect crystal, and any on an element, but not those behind its hull of competing phases."]}}